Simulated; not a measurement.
{"formula": "CsPu2Br6", "space_group": "C2/m", "property": "band gap", "method": {"name": "HSE06, without phonons or spin–orbit coupling", "program": "dft", "known_error": "We have no test on such magnets, and in our tests on four magnetic dioxides of actinides HSE06 missed the measured gap by 0.3 eV on average."}, "notes": ["The least direct gap is taken within one spin.", "Spin–orbit coupling, which is left out, splits the 5f bands of plutonium, and may change this gap markedly.", "Coordinates of k are in the reciprocal axes of the conventional cell.", "The remaining notes are on the crystal's structure and ground state.", "A partly filled 5f shell has several states in r²SCAN, and a calculation can end in one that is up to 0.1 eV per atom above the lowest, with another gap and another ranking of the magnetic orders. An order of the 5f electrons can distort a crystal far more here than it really does: in our tests it strained a cubic one by 3.5%. In our tests, r²SCAN put plutonium's dihalides, Pu₂Cl₅ and Pu₂Br₅ 50 to 150 meV per atom below mixtures of the metal and the trihalide. That is doubtful, since a study of the phase diagram of Pu and PuCl₃ found no lower chloride (Los Alamos report LADC-5728).", "r²SCAN puts the filled 5f levels of plutonium too high and the empty ones too low, so the real gap may be much wider than r²SCAN's, as it was by 1.5 to 2 eV in our tests of three dioxides.", "r²SCAN+rVV10 can choose the wrong magnetic order, or give one to a crystal that really has none."], "caution": "The crystal's structure or ground state is in some doubt; see the notes after the results.", "values": {"band_gap_eV": 0.56, "gap_type": "indirect, but nearly direct", "valence_top_at": "zone-boundary point k = (0, 1, 0.5)", "conduction_bottom_at": "zone-boundary point k = (0, 1, 0)", "least_direct_gap_eV": 0.57, "least_direct_gap_at": "zone-boundary point k = (0, 1, 0)", "band_gap_with_spin_orbit_eV": null}, "structure": {"cell": {"a": 7.877, "b": 12.914, "c": 7.338, "beta": 91.36}, "sites": [["Cs", "2a", 0, 0, 0], ["Pu", "4h", 0, 0.3319, 0.5], ["Br", "4i", 0.384, 0, 0.2609], ["Br", "8j", 0.207, 0.1928, 0.736]], "relaxed_in": "r²SCAN+rVV10", "starting_structure": "a guess, made by putting other elements into another crystal's structure, and relaxing or resizing it with learned potentials"}, "ground_state": {"method": "r²SCAN+rVV10", "program": "dft", "energy_above_hull_meV_per_atom": 30, "band_gap_eV": 0.24, "band_gap_with_spin_orbit_eV": 0.21, "magnetic_order": "ferromagnetic", "kind_of_order_is_decided_in_this_method": false}, "notes_on_the_results": {"notes": ["Both edges belong to the majority spin.", "HSE06 with spin–orbit coupling isn't set up here for magnets. The change that the coupling makes in r²SCAN+rVV10 would leave a gap of 0.53 eV, but what it does to this partly filled shell there needn't hold in HSE06.", "The remaining notes are on the crystal's structure and ground state.", "The crystal's relaxation began in space group P-31m with 9 atoms in the primitive cell, and didn't keep that symmetry.", "The ground state's moments on plutonium are the spins alone, without the orbital moments that spin–orbit coupling brings. The real moments on plutonium, and their order, may be quite different, or they may vanish.", "The magnetic order is undecided, since an order that lay near or below parallel spins in rougher runs has no final run on this structure.", "A run with spin–orbit coupling can settle in several states, so it was started both afresh and from the saved density of a run without the coupling. The start from the density gives the values with the coupling, since it ended 34 meV per Pu atom below the fresh start, which had no gap, or one under 0.05 eV. These starts can't rule out a still lower state. Each run that read the density was on the DFT code, and its time includes a repeat of the run that saved it."]}, "run_times": {"this_property": ["HSE06 single point with band energies, with its SCF unconverged, 2 runs (9 atoms, 3×3×3 k-mesh, bands at 5 k-points, spin-polarised): 81 s to 1.7 min each on 16 vCPUs (Intel Xeon).", "PBEsol+U single point, 2 runs (9 atoms, 8 k-points, spin-polarised): 20 to 48 s each on 4 vCPUs (Intel Xeon).", "PBEsol+U search for the lowest filling of the orbitals (9 atoms, 8 k-points, spin-polarised, light settings): 5.9 min on 4 vCPUs (Intel Xeon).", "HSE06 single point with band energies, 2 runs (9 atoms, 3×3×3 k-mesh, spin-polarised): 22 min (bands at 5 k-points) and 42 min (bands at 8 k-points) on 16 vCPUs.", "Together these used 19 vCPU-hours."]}}